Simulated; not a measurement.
{"formula": "C5H4CoNO3P", "space_group": "P2_1/c", "property": "electric field gradients and quadrupole couplings", "method": {"name": "r²SCAN+rVV10", "program": "dft", "known_error": "In our tests on 74 crystals, none a known magnet or with a U, 83 quadrupole couplings lay typically 10% from the measured ones, but small ones can be far off, and in four salts with nearly degenerate d orbitals Fe's Mössbauer splittings were mostly 1.6 to 3 times too large."}, "notes": ["The gradients are for atoms at rest. Vzz is the tensor's principal value of largest size. A coupling is the size of eQVzz/h, for the isotope's tabulated quadrupole moment Q (Stone, IAEA, INDC(NDS)-0833, 2021). A site's number counts its element's sites in the structure's order.", "The gradients are those of the magnetic state, whose order, uneven filling of the orbitals or slight distortion can give a site a gradient or an asymmetry that the structure's symmetry forbids. Where it makes a site's atoms differ, the largest is given. An NQR line leaves out the hyperfine field of that order, which would split it.", "Our tests had no ²H, and no ¹⁴N in a molecule. Where water or a CH₃, NH₃ or NH₄ group turns, a measured coupling is an average, and can be far smaller.", "The remaining notes are on the crystal's structure and ground state.", "Without a U, the gap in r²SCAN+rVV10 of a compound with moments on an open d shell can be several times too narrow.", "r²SCAN+rVV10 can choose the wrong magnetic order, or give one to a crystal that really has none."], "caution": "Some of these results are doubtful; see the notes after them.", "values": {"sites": {"N": {"Vzz_1e21_V_per_m2": -6.3, "asymmetry": 0.18, "isotope": "14N", "quadrupole_coupling_size_MHz": 3.11, "highest_NQR_line_MHz": 2.47}, "H1": {"Vzz_1e21_V_per_m2": 2.92, "asymmetry": 0.06, "isotope": "2H", "quadrupole_coupling_size_MHz": 0.202, "highest_NQR_line_MHz": 0.154}, "H2": {"Vzz_1e21_V_per_m2": 2.65, "asymmetry": 0.06, "isotope": "2H", "quadrupole_coupling_size_MHz": 0.183, "highest_NQR_line_MHz": 0.14}, "H3": {"Vzz_1e21_V_per_m2": 2.74, "asymmetry": 0.06, "isotope": "2H", "quadrupole_coupling_size_MHz": 0.189, "highest_NQR_line_MHz": 0.145}, "H4": {"Vzz_1e21_V_per_m2": 2.93, "asymmetry": 0.05, "isotope": "2H", "quadrupole_coupling_size_MHz": 0.203, "highest_NQR_line_MHz": 0.155}, "Co": {"Vzz_1e21_V_per_m2": -7.41, "asymmetry": 0.63, "Vzz_axis": "at 69° to its shortest bond (to O)", "isotope": "59Co", "quadrupole_coupling_size_MHz": 75.3, "highest_NQR_line_MHz": 15.5}, "C1": {"Vzz_1e21_V_per_m2": 3.04, "asymmetry": 0.04}, "C2": {"Vzz_1e21_V_per_m2": 3.33, "asymmetry": 0.87}, "C3": {"Vzz_1e21_V_per_m2": 4.02, "asymmetry": 0.07}, "C4": {"Vzz_1e21_V_per_m2": 2.79, "asymmetry": 0.04}, "C5": {"Vzz_1e21_V_per_m2": 3.04, "asymmetry": 0.88}, "P": {"Vzz_1e21_V_per_m2": 0.44, "asymmetry": 0.65}, "O1": {"Vzz_1e21_V_per_m2": 8.0, "asymmetry": 0.46, "isotope": "17O", "quadrupole_coupling_size_MHz": 4.95, "highest_NQR_line_MHz": 1.43}, "O2": {"Vzz_1e21_V_per_m2": 8.44, "asymmetry": 0.26, "isotope": "17O", "quadrupole_coupling_size_MHz": 5.23, "highest_NQR_line_MHz": 1.55}, "O3": {"Vzz_1e21_V_per_m2": 9.12, "asymmetry": 0.21, "isotope": "17O", "quadrupole_coupling_size_MHz": 5.65, "highest_NQR_line_MHz": 1.68}}}, "structure": {"cell": {"a": 5.095, "b": 14.837, "c": 9.504, "beta": 118.65}, "sites": [["N", "4e", 0.2211, 0.1019, 0.1509], ["H", "4e", 0.0263, 0.5533, 0.0895], ["H", "4e", -0.0025, 0.1769, 0.2441], ["H", "4e", 0.1684, 0.6, 0.8928], ["H", "4e", 0.434, 0.0174, 0.0675], ["Co", "4e", 0.2125, 0.2031, 0.0084], ["C", "4e", 0.0763, 0.041, 0.3357], ["C", "4e", 0.0932, 0.1115, 0.2448], ["C", "4e", 0.1885, 0.5428, 0.8272], ["C", "4e", 0.3218, 0.5534, 0.7294], ["C", "4e", 0.3342, 0.0212, 0.1451], ["P", "4e", 0.4553, 0.6626, 0.7066], ["O", "4e", 0.1935, 0.7277, 0.6586], ["O", "4e", 0.2854, 0.1875, 0.6299], ["O", "4e", 0.4523, 0.1504, 0.9229]], "relaxed_in": "r²SCAN+rVV10", "starting_structure": "a measured one from the Crystallography Open Database"}, "ground_state": {"method": "r²SCAN+rVV10", "program": "dft", "energy_above_hull_meV_per_atom": 198, "magnetic_order": "ferrimagnetic", "kind_of_order_is_decided_in_this_method": false}, "notes_on_the_results": {"notes": ["By Löwdin's projections, Co's d orbitals hold 7.27 electrons, and dxy + dx²−y² − (dxz + dyz)/2 − dz² is −0.26, with z along the axis of Vzz. These counts move charge from anions to cations, so they compare only between sites with like neighbours, and to about 0.03 electron. A positive imbalance makes Vzz more positive, but uneven p orbitals, which aren't counted, often outweigh it.", "Where the asymmetry is near 1, Vzz's sign and axis say little.", "The remaining notes are on the crystal's structure and ground state.", "The magnetic order is undecided, since the lowest states are too close to rank with confidence.", "The gap depends on the order: in r²SCAN+rVV10 and on the same k-points, another state, with opposed spins and no net moment, has a gap that is 0.19 eV wider."]}, "run_times": {"this_property": ["r²SCAN+rVV10 single point with electric field gradients (60 atoms, 80 k-points, spin-polarised): 4.5 min on 16 vCPUs (AMD EPYC).", "r²SCAN+rVV10 single point (60 atoms, 80 k-points, spin-polarised): 5.6 min on 16 vCPUs (AMD EPYC).", "Together these used 2.7 vCPU-hours."]}}